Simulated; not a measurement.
{"step": "Al(CH3)2(Cp)* → Al(CH3)2* + (Cp)*", "abbreviations": {"Cp": "cyclopentadienyl, C5H5"}, "face": "RuAl(110)", "about": "Part of a network of reactions for the thermal atomic layer deposition of RuAl on itself. The slab was cut from the crystal at rev-vdW-DF2's lattice (a = 2.993 Å), and is 6.3 Å thick, with its lowest 50% of atoms held and Al and Ru outermost. In rev-vdW-DF2 its surface energy is 42% above that of the lowest face that was tried, (100), at chemical potentials midway between those of the film's equilibria with its two neighbouring solids. In rev-vdW-DF2's tests of this slab with Cl, CO and an adatom, a finer k-mesh than the energies' moved an energy of adsorption by up to 0.007 eV (0.4%), a wider cell (where the site was the same) by 0.01 eV (0.6%), and more held layers by 0.05 eV (2.7%), where the percentages are of those energies' mean size. The clean slab has no moment in rev-vdW-DF2, but r²SCAN+rVV10 has a magnetic state that is 1 meV an atom lower, which isn't used.", "method": "Plane-wave PAW DFT in our DFT code. rev-vdW-DF2 made the structures and vibrations, from starts that learned potentials proposed, and r²SCAN+rVV10, optB88-vdW and RPBE are single points on those structures. optB88-vdW is close kin to rev-vdW-DF2, so their agreement shows little, and RPBE has no dispersion, so it binds large fragments too weakly. A star marks what is adsorbed. Each fragment is alone in its cell on a clean face, where a film that grows is crowded and rough. Energies are electronic, with no zero-point energy unless they say so. The slab is Al32Ru32, with its lowest 32 atoms held, in a cell of 1.01 nm² by 25 Å, with a dipole correction. Its k-mesh is 2×2 shifted for structures and 3×3 for energies, which are extrapolated from a Gaussian smearing of 0.2 eV. Each energy had a search for lower electronic states. rev-vdW-DF2's also tested for a magnet, and the other methods have spin only where it found one. Wavenumbers are with the slab held still, so by the reduced mass the stretch of a bond to one of its atoms is too low, by up to about half where that atom is much the lighter. Reactants and products are each at their lowest found, and apart, from runs that aren't among those timed here. Free molecules and solids were relaxed in rev-vdW-DF2 too, in cells and meshes of their own, and each method has one cutoff for them and the slab. Atoms count as bonded within 1.22 times the sum of their covalent radii plus 0.1 Å, and hollows of different stacking aren't told apart.", "search": "The learned potential PET-MAD began 32 scans, and refined the lowest, which it also tried at 24 other places. Another learned potential climbed from 32 copies of the lowest tops. DFT tried 3 of the lowest paths, and a lower one may exist. Moves between sites and conformers are taken to be faster than the step. One calculator jumped between all these structures, which is the likely cause of any warning on its trajectory's energy.", "known_errors": ["Against 15 barriers of small molecules on Ru, Rh, Ir and NiAl, derived from measurements (three are those of functionals that match molecular beams, one of them RPBE), the mean absolute error was 0.41 eV (46% of the mean size) in rev-vdW-DF2, 0.50 (55%) in r²SCAN+rVV10, 0.35 (39%) in optB88-vdW and 0.16 (18%) in RPBE. On average rev-vdW-DF2 put the 7 from the gas 0.56 eV (77%) too low, the 5 splittings on the surface 0.29 eV (31%) too low and the 3 recombinations 0.28 eV (22%) too high. In rev-vdW-DF2, 29 differences between them of over 0.2 eV (0.87 on average) were 58% off, and 86% had the right sign. So rev-vdW-DF2 missed our pass mark (0.2 eV and 25%, with differences under 50% off and 85% right in sign). RPBE met it. Trends between faces are barely tested. No measured case had a halogen, a precursor or a large ligand, or was on Mo or a silicide.", "In all 26 whole reactions that were checked against tabulated enthalpies (of metal halides, carbonyls and RuO₄), all four methods put the way from the gaseous precursor to the film too far uphill, by a mean 1.6 to 1.9 eV a molecule (47% to 57% of the mean size). Their spread doesn't show this error, and how it's shared among the steps is unknown.", "A random 162 steps were searched again on PET-MAD alone, about three times as hard and from another seed. In rev-vdW-DF2 its top was over 0.1 eV lower (about 14% of a typical barrier) in 24, and that much higher in 11. Only 10 of the lower ones were converged saddles that lead to the products, and those were at most 0.5 eV lower.", "As a test of the program alone, VASP made r²SCAN+rVV10 single points on the same structures for 1099 steps of smaller fragments without spin. Its barriers differed from our DFT code's by a mean 0.004 eV (0.6% of their mean size), and by at most 0.03."], "outcome": "The top is a saddle that was converged on DFT's forces, with a negative curvature along its mode. DFT relaxations from its two sides gave the structures before and after it. Those could stop at 0.05 eV/Å, so either may be a shelf and no true minimum.", "top_above_the_reactants_eV": {"rev-vdW-DF2": 0.43, "r²SCAN+rVV10": 0.41, "optB88-vdW": 0.43, "RPBE": 0.38, "range": "0.05 eV, 12% of their mean size (0.02 eV without RPBE)"}, "top_above_the_free_molecule_eV": {"rev-vdW-DF2": -2.61, "r²SCAN+rVV10": -3.01, "optB88-vdW": -2.39, "RPBE": -0.63, "range": "2.38 eV, 110% of their mean size (0.62 eV without RPBE)", "signs": "agree"}, "reaction_energy_eV": {"rev-vdW-DF2": -0.24, "r²SCAN+rVV10": -0.28, "optB88-vdW": -0.19, "RPBE": -0.52, "range": "0.33 eV, 107% of their mean size (0.09 eV without RPBE)", "signs": "agree"}, "rates": {"about": "By transition-state theory, at kT/h over the highest in free energy of the top and the two sides, with no tunnelling, diffusion or count of equivalent paths. Where two fragments meet, a constant is per site, and is to be multiplied by both coverages. The adsorbate's atoms vibrate harmonically on a rigid slab, with imaginary modes and those under 50 cm⁻¹ raised to that, which understates the entropy of what is loosely bound.", "°C": [200, 300, 400], "forward": {"rev-vdW-DF2_zero_point_change_to_the_top_eV": -0.03, "rev-vdW-DF2_prefactor_over_the_top_at_300_°C_per_s": "7.2e+13", "log10_rate_constant_per_s": {"rev-vdW-DF2": [9.5, 10.3, 10.9], "r²SCAN+rVV10": [9.8, 10.6, 11.1], "optB88-vdW": [9.6, 10.4, 11.0], "RPBE": [10.1, 10.8, 11.3], "range": [0.6, 0.5, 0.4], "range_without_RPBE": [0.3, 0.3, 0.2]}}, "backward": {"rev-vdW-DF2_zero_point_change_to_the_top_eV": -0.06, "rev-vdW-DF2_prefactor_over_the_top_at_300_°C_per_s": "1.8e+12", "log10_rate_constant_per_s": {"rev-vdW-DF2": [5.7, 6.9, 7.7], "r²SCAN+rVV10": [5.6, 6.8, 7.6], "optB88-vdW": [6.3, 7.4, 8.1], "RPBE": [3.3, 4.9, 6.0], "range": [3.0, 2.5, 2.1], "range_without_RPBE": [0.7, 0.6, 0.5]}}, "from_the_gas": {"about": "Of an ideal gas that is trapped at every collision, and then either leaves or takes this step, on 15 sites a nm².", "collisions_per_site_and_s_at_10_Pa": [7300.0, 6600.0, 6100.0], "log10_chance_per_collision": {"rev-vdW-DF2": [0.0, 0.0, 0.0], "r²SCAN+rVV10": [0.0, 0.0, 0.0], "optB88-vdW": [0.0, 0.0, 0.0], "RPBE": [-0.1, -0.8, -1.6], "range": [0.1, 0.8, 1.6], "range_without_RPBE": [0.0, 0.0, 0.0]}}}, "in_rev-vdW-DF2": {"apart": {"Al(CH3)2(Cp)*": "Al to 1 Al and 2 Ru; C to 1 Ru (×4)", "Al(CH3)2*": "Al to 2 Al and 2 Ru; C to 1 Ru", "(Cp)*": "C to 1 Al and 1 Ru (×2); C to 1 Ru (×3)"}, "along_the_path": {"before": {"eV_against_the_top_on_the_structures_mesh": -0.41, "parting_Al1–C12_Å": 2.06, "bonded": "Al to 1 Al and 2 Ru; C to 1 Ru (×4)"}, "top": {"eV_against_the_top_on_the_structures_mesh": 0.0, "parting_Al1–C12_Å": 2.75, "bonded": "Al to 2 Al and 2 Ru; C to 1 Ru (×4); C to 1 Al"}, "after": {"eV_against_the_top_on_the_structures_mesh": -1.0, "parting_Al1–C12_Å": 3.49, "bonded": "Al to 2 Al and 2 Ru; C to 2 Ru; H to 1 Ru; C to 1 Ru (×4); C to 1 Al and 1 Ru"}}, "at_the_top": {"bonds_to_the_slab_Å": {"Al1–Ru(s)": [2.46, 2.46], "Al1–Al(s)": [2.72, 3.01], "C10–Ru(s)": [2.22], "C12–Al(s)": [2.44], "C14–Ru(s)": [2.22], "C16–Ru(s)": [2.28], "C18–Ru(s)": [2.28]}, "own_bonds_Å": {"Al1–C2": 2.0, "Al1–C6": 2.0, "C10–C12": 1.47, "C12–C14": 1.47, "C14–C16": 1.44, "C10–C18": 1.44, "C16–C18": 1.5}, "bader_charge_e": -0.2, "bader_charges_e": {"Al1": 1.99, "C2": -0.71, "C6": -0.71, "C10": -0.11, "C12": -0.33, "C14": -0.11, "C16": -0.2, "C18": -0.2}, "work_function_eV": {"clean": 4.91, "with_it": 3.95}, "d_band_centre_of_the_bonded_atoms_when_clean_eV": -0.83, "largest_move_of_a_slab_atom_Å": 0.17, "wavenumbers_cm-1": "182i 51 80 95 123 126 132 139 166 199 249 263 265 292 322 447 491 510 549 600 617 636 651 680 725 743 746 772 866 884 919 922 978 1014 1033 1165 1169 1203 1248 1262 1330 1337 1342 1350 1367 1374 2727 2732 2937 2941 2949 3007 3008 3057 3068 3097 3099", "structure_Å": "Al1 0.00 0.00 1.94; C2 0.84 1.60 2.81; H3 1.29 2.38 2.15; H4 1.65 1.27 3.47; H5 0.06 2.11 3.39; C6 -1.23 -1.32 2.80; H7 -1.97 -0.76 3.38; H8 -1.82 -2.01 2.14; H9 -0.65 -1.98 3.47; C10 3.61 -1.10 2.24; H11 3.93 -0.17 2.71; C12 2.22 -1.57 2.32; H13 1.58 -1.12 3.09; C14 2.24 -3.04 2.24; H15 1.47 -3.65 2.71; C16 3.60 -3.46 2.06; H17 3.97 -4.41 2.47; C18 4.46 -2.24 2.06; H19 5.48 -2.27 2.47; Al(s) -1.84 1.30 -0.04; Al(s) 1.57 -1.11 0.02; Ru(s) -1.09 -1.20 0.09; Ru(s) 0.77 1.43 0.09; Ru(s) 4.21 -1.12 0.10; Ru(s) 2.46 -3.60 0.09"}}, "notes": ["Past the top further bonds part, to give Al(CH3)* + (Cp)* + CH3*, so the path doesn't end at the equation's products, and any backward rate follows only from detailed balance.", "No barrier was sought between the gas and its adsorbed state."], "doubts": ["Some of these results are doubtful; see the notes after them."], "notes_on_the_results": {"doubts": ["Al(CH3)2(Cp)* has a ring that lies on the slab, and holds its Al by only one carbon, so it's well on the way to splitting."]}, "run_times": ["a search for a fragment's poses with the learned potential PET-MAD (83 atoms): 1,078 s on 16 vCPUs (Intel Xeon).", "a search for a step's saddles with the learned potential PET-MAD (83 atoms): 1,379 s on 16 vCPUs (AMD EPYC).", "rev-vdW-DF2 search for a saddle and its ends in our DFT code, with the learned potential PET-MAD choosing the steps, 2 runs (83 atoms): 224 to 1,023 s each on 16 vCPUs (Intel Xeon).", "rev-vdW-DF2 relaxation of a slab in our DFT code (64 atoms): 22 s on 16 vCPUs (AMD EPYC).", "rev-vdW-DF2 single point on a slab in our DFT code, with a search for lower electronic states, 3 runs (64 to 83 atoms): 15 to 615 s each on 16 vCPUs (AMD EPYC, Intel Xeon).", "r²SCAN+rVV10 single point on a slab in our DFT code, with a search for lower electronic states, 2 runs (64 to 83 atoms): 123 to 202 s each on 16 vCPUs (AMD EPYC, Intel Xeon).", "optB88-vdW single point on a slab in our DFT code, with a search for lower electronic states, 2 runs (64 to 83 atoms): 29 to 120 s each on 16 vCPUs (AMD EPYC, Intel Xeon).", "RPBE single point on a slab in our DFT code, with a search for lower electronic states, 2 runs (64 to 83 atoms): 24 to 34 s each on 16 vCPUs (AMD EPYC).", "searches for saddles and their ends with a learned potential, and not DFT (83 atoms): 23 s on one shared H100.", "rev-vdW-DF2 force constants of an adsorbate by finite differences in our DFT code, 4 runs (83 atoms): 273 to 1,007 s each on 16 vCPUs (AMD EPYC, Intel Xeon)."]}